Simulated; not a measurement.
{"formula": "Cs2AuF6", "space_group": "C2/m", "property": "electric field gradients and quadrupole couplings", "method": {"name": "r²SCAN", "program": "dft", "known_error": "These runs use the DFT code's usual PAW data, as the ground state did."}, "notes": ["The gradients are for atoms at rest. Vzz is the tensor's principal value of largest size. A coupling is the size of eQVzz/h, for the isotope's tabulated quadrupole moment Q (Stone, IAEA, INDC(NDS)-0833, 2021). A site's number counts its element's sites in the structure's order.", "Spin–orbit coupling is left out, which can move the gradients at and beside Au. In our tests it moved some heavy elements' by next to nothing, and Bi's in Bi₂Se₃ by over half.", "The gradients are those of the magnetic state, whose order, uneven filling of the orbitals or slight distortion can give a site a gradient or an asymmetry that the structure's symmetry forbids. Where it makes a site's atoms differ, the largest is given. An NQR line leaves out the hyperfine field of that order, which would split it.", "The remaining notes are on the crystal's structure and ground state.", "r²SCAN can choose the wrong magnetic order, or give one to a crystal that really has none."], "caution": "The crystal's structure or ground state is in some doubt; see the notes after the results.", "values": {"sites": {"Cs": {"Vzz_1e21_V_per_m2": -1.59, "asymmetry": 0.26, "isotope": "133Cs", "quadrupole_coupling_size_MHz": 0.132, "highest_NQR_line_MHz": 0.028}, "Au": {"Vzz_1e21_V_per_m2": -26.3, "asymmetry": 0.06, "Vzz_axis": "towards a neighbouring F", "isotope": "197Au", "quadrupole_coupling_size_MHz": 348, "highest_NQR_line_MHz": 174}, "F1": {"Vzz_1e21_V_per_m2": 16.0, "asymmetry": 0.04}, "F2": {"Vzz_1e21_V_per_m2": 24.3, "asymmetry": 0.03}}}, "structure": {"cell": {"a": 11.167, "b": 6.166, "c": 5.008, "beta": 89.84}, "sites": [["Cs", "4i", 0.3285, 0, 0.7084], ["Au", "2a", 0, 0, 0], ["F", "4i", 0.1686, 0, 0.2138], ["F", "8j", 0.0699, 0.2273, 0.7801]], "relaxed_in": "r²SCAN", "starting_structure": "a calculated one from the Alexandria database"}, "ground_state": {"method": "r²SCAN", "program": "dft", "energy_above_hull_meV_per_atom": 0, "magnetic_order": "antiferromagnetic"}, "notes_on_the_results": {"notes": ["By Löwdin's projections in the DFT code, Au's d orbitals hold 8.55 electrons, and dxy + dx²−y² − (dxz + dyz)/2 − dz² is −0.48, with z along the axis of Vzz. These counts move charge from anions to cations, so they compare only between sites with like neighbours, and to about 0.03 electron. A positive imbalance makes Vzz more positive, but uneven p orbitals, which aren't counted, often outweigh it.", "The gradient at Au is less sure than the known error says. Those of linear gold(I) were 11 to 38% too small, and those of square-planar gold(III) up to 1.9 mm/s off, most of all where the measured one is near zero.", "The remaining notes are on the crystal's structure and ground state.", "Without a U, the gap in r²SCAN of a compound with moments on an open d shell can be several times too narrow."]}, "run_times": {"this_property": ["r²SCAN single point with electric field gradients (18 atoms, 120 k-points, spin-polarised): 2.1 min on 4 vCPUs (Intel Xeon).", "r²SCAN single point (18 atoms, 120 k-points, spin-polarised): 18 s on 16 vCPUs (AMD EPYC).", "Together these used 13 vCPU-minutes."]}}